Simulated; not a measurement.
{"formula": "Ca6GaN5", "space_group": "P6_3/mcm", "property": "point defect", "of": {"defect": "Fe on Ga's site"}, "method": {"name": "HSE06 supercell at one k-point, with the atoms held where r²SCAN left them after a search in PBEsol, and corrected for its size", "program": "VASP 6.6.1, with our DFT code for the band gap and the permittivities, and pydefect 0.10.1 for the correction", "known_error": "Twelve levels of V to Ni in five semiconductors, none an oxide or halide, lay 0.2 eV too near the valence band on average and up to 0.75."}, "notes": ["Charges from +3 to −3 were calculated, in a supercell of 72 atoms whose images lie 10.9 Å apart. There, at one mean-value k-point, away from Γ, VASP relaxed 34 defect structures with PBEsol, and then, with r²SCAN, the best at each charge that the defect held. A relaxation stops, often at its first step in the second functional, once it is predicted to gain under 4 meV more in the first or 8 meV in the second, and that gain is counted. One that runs out of steps may have up to 50 meV left. The size correction (after Kumagai and Oba) uses a static permittivity of 13.4 to 14.7 by axis."], "caution": "Some of these results are doubtful; see the notes after them.", "structure": {"cell": {"a": 6.287, "c": 12.131}, "sites": [["Ca", "12k", 0.4099, 0, 0.1228], ["Ga", "2a", 0, 0, 0.25], ["N", "4d", "1/3", "2/3", 0], ["N", "6g", 0.7036, 0, 0.25]], "relaxed_in": "r²SCAN", "starting_structure": "a calculated one from the Materials Project"}, "values": {"stable_charges": null, "transition_levels": null}, "ground_state": {"method": "r²SCAN", "program": "our DFT code", "energy_above_hull_meV_per_atom": 0, "magnetic_order": "none"}, "notes_on_the_results": {"notes": ["VASP then ran HSE06 on six of the defect's structures and on the perfect cell, with the atoms held. Those are the states that were stable in r²SCAN or might become so, with any other spin that lay lowest in PBEsol but that neither of the two could hold, and the hybrid hasn't tested any other charge. The valence-band top is the perfect cell's highest level, moved by r²SCAN's step from its k-point to the true top, and the gap of 1.6 eV is HSE06's by our DFT code.", "Its levels in HSE06 aren't settled, since not every run finished soundly.", "Counting from the valence-band top, the study from r²SCAN's energies, in the same gap, has (+2/+1) at 0.10 eV; (+1/0) not settled.", "These further numbers aren't settled. By HSE06's own states, at +3, +1, 0 and −1, the charge is +1 throughout the gap.", "The remaining notes are on the crystal's structure and ground state.", "At its size, the gap in r²SCAN is typically 20 to 40% too narrow, by our tests, and can be under half the real one."]}, "run_times": {"this_property": ["Our DFT code, r²SCAN single point (24 atoms, 32 k-points): 11 s on 4 vCPUs (AMD EPYC).", "Our DFT code, HSE06 single point with band energies (24 atoms, 75 k-points, bands at 1 k-point): 2.5 min on 16 vCPUs (AMD EPYC).", "Our DFT code, r²SCAN single point with band energies (24 atoms, 75 k-points, bands at 4 k-points): 15 s on 4 vCPUs (AMD EPYC).", "Our DFT code, r²SCAN DFPT Γ-point phonons, permittivity and Born charges with their ground state (24 atoms, 75 k-points, further k-points of its own for the field's response): 82 s on 16 vCPUs (AMD EPYC).", "pydefect, finite-size charge corrections, 39 runs: 2 to 3 s each on 4 vCPUs, summing to 85 s.", "Its runs, timed or not, include those on the perfect crystal, and the semilocal search for the defect's structures."]}}